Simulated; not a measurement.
{"formula": "MgPt5Ga", "space_group": "P4/mmm", "property": "optical response and colour of a metal", "method": {"name": "r²SCAN", "program": "dft", "known_error": "In our tests on 21 metals, its reflectance near 633 nm missed the measured one by 4 percentage points in the median, but by 19 to 28 in copper, TiN and AuAl₂, and in an earlier test by 38 in VN."}, "notes": ["The spectrum is that of independent particles, without local fields or spin–orbit coupling. The free electrons' damping isn't calculated, but taken as 0.1 eV. The transitions between bands are smeared by 0.1 eV, and their lifetimes, which would smooth peaks and dips, are left out.", "A reflectance is a flat surface's at normal incidence, and the colour is that of its mirror reflection in daylight. They and ε are means over polarisations. The film is free-standing and has that mean ε, and the sunlight is AM1.5G. The sphere is far smaller than the wavelength, and a value for a range is a mean over photon energy. The dip is the lowest clear local minimum from 390 to 750 nm, and its place is only rough.", "The lowest plasmon is taken as the first energy at which ε₁ rises through zero with an ε₂ under 2, or under 5 if that zero is sharp. The strongest peak of energy loss can lie far higher. Over 8 eV ε₁ often grazes zero, so the plasmon can be many eV wide, and another zero could have counted. Its energy hasn't been tested against measurement."], "values": {"unscreened_plasma_energy_of_free_electrons_eV": 5.81, "least_unscreened_plasma_energy_over_polarisations_eV": 5.75, "polarisation_of_plasmon_and_onset": "none, as they are those of the mean ε", "lowest_plasmon_eV": 21.23, "interband_onset_eV": null, "reflectance_percent": {"450 nm": 63, "550 nm": 56, "633 nm": 60, "650 nm": 61}, "permittivity_at_633_nm": {"ε1": -6.1, "ε2": 21}, "dip_in_reflectance": {"wavelength_nm": 540, "reflectance_percent": 56}, "interband_ε2": {"0.5 eV": 51, "0.75 eV": 63, "1 eV": 40, "1.25 eV": 26, "1.5 eV": 24, "2 eV": 20, "3 eV": 14, "5 eV": 5.7}, "plasmonic_quality_−ε1/ε2_at_633_nm": 0.3, "colour_CIELAB": {"L*": 81, "a*": 3, "b*": -4, "C*": 5}, "sunlight_absorbed_by_an_opaque_piece_percent": 33, "daylight_through_a_10_nm_film_percent": 21, "width_of_hyperbolic_range_eV": 0.0, "absorption_of_a_small_sphere_in_water_um2_per_um3": {"400 to 700 nm": 14, "700 to 1350 nm": 4.5}, "mean_interband_ε2_from_800_to_2500_nm": 41}, "structure": {"cell": {"a": 3.921, "c": 7.239}, "sites": [["Mg", "1a", 0, 0, 0], ["Pt", "1c", 0.5, 0.5, 0], ["Pt", "4i", 0, 0.5, 0.2757], ["Ga", "1d", 0.5, 0.5, 0.5]], "relaxed_in": "r²SCAN", "starting_structure": "a calculated one from the Alexandria database"}, "ground_state": {"method": "r²SCAN", "program": "dft", "energy_above_hull_meV_per_atom": 82, "magnetic_order": "none"}, "notes_on_the_results": {"notes": ["The free electrons' plasma energy is 5.81 eV (5.8 across c and 5.9 along c). The mean ε₁ first rises through zero at 8.52 eV, but with an ε₂ of 3.2 that is too damped to count as a plasmon. With such a loss a zero counts only if its width is under a fifth of its energy, and this one's width is 7.59 eV. The lowest zero that is sharp, or has little loss, is the plasmon at 21.23 eV.", "The mean ε₂ of the transitions between bands is already over 1 at 0.3 eV, the lowest energy that is looked at, so no onset is given. A clear window, in which it stays under 1 just above the plasmon, is looked for only where the plasmon lies under 5 eV.", "At 633 nm, depending on the polarisation, it reflects 60% across c and 62% along c, a contrast of 2 points.", "The absorption of a small sphere of it in water has no strong, clear peak between 0.5 and 5 eV, but rises to 79 μm² per μm³ by 5 eV. The sphere's plasmon needs ε₁ near −3.5 and a small ε₂.", "From 7.40 eV to 7.61 eV, ε₁ is negative for one polarisation and positive for another, and that is the widest of several such stretches. But to count as hyperbolic it has to be larger in size than ε₂ in both, and no such range is 0.05 eV wide. Within that stretch it comes nearest at 7.52 eV, where ε is −0.39 + 4.1i across c and 0.06 + 4.1i along c."]}, "run_times": {"this_property": ["r²SCAN single point with independent-particle optics (7 atoms, 512 k-points, 117 bands, k·p interpolation between the k-points): 70 s on 4 vCPUs (AMD EPYC)."]}}